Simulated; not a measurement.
{"formula": "Ba2MgGa2P4", "space_group": "C2/m", "property": "point defect", "of": {"defect": "Ga on Mg's site"}, "method": {"name": "HSE06 supercell at one k-point, with the atoms held where r²SCAN left them after a search in PBEsol, and corrected for its size", "program": "VASP 6.6.1, with our DFT code for the band gap and the permittivities, and pydefect 0.10.1 for the correction"}, "notes": ["Charges from +1 to −1 were calculated, in a supercell of 54 atoms whose images lie 10.6 Å apart. There, at one mean-value k-point, away from Γ, VASP relaxed twelve defect structures with PBEsol, and then, with r²SCAN, the best at each charge that the defect held. A relaxation stops, often at its first step in the second functional, once it is predicted to gain under 4 meV more in the first or 8 meV in the second, and that gain is counted. One that runs out of steps may have up to 50 meV left. The size correction (after Kumagai and Oba) uses a static permittivity of 18 to 36 by axis.", "Only the nearest neighbours are listed, so longer bonds may be left out.", "A shallow level's depth isn't the hybrid's own, since the model takes its mass and permittivity from the study in r²SCAN."], "caution": "Some of these results are doubtful; see the notes after them.", "values": {"host_band_gap_eV": 0.91, "stable_charges": [1, 0], "transition_levels": [{"charges": "+1/0", "above_valence_band_eV": 0.9, "below_conduction_band_eV": 0.01, "kind": "shallow donor"}]}, "structure": {"cell": {"a": 15.57, "b": 3.944, "c": 7.37, "beta": 108.85}, "sites": [["Ba", "4i", 0.1223, 0, 0.5443], ["Mg", "2a", 0, 0, 0], ["Ga", "4i", 0.3335, 0, 0.0152], ["P", "4i", 0.214, 0, 0.1839], ["P", "4i", 0.4794, 0, 0.2307]], "relaxed_in": "r²SCAN", "starting_structure": "a calculated one from the Alexandria database"}, "ground_state": {"method": "r²SCAN", "program": "our DFT code", "energy_above_hull_meV_per_atom": 72, "magnetic_order": "none"}, "notes_on_the_results": {"notes": ["VASP then ran HSE06 on three of the defect's structures and on the perfect cell, with the atoms held. Those are the states that were stable in r²SCAN or might become so, and the hybrid hasn't tested any other charge. The valence-band top is the perfect cell's highest level, moved by r²SCAN's step from its k-point to the true top, and the gap of 0.9 eV is HSE06's by our DFT code.", "As the Fermi level rises through the gap, the defect's charge goes from +1 to 0. (+1/0) is shallow: no deeper state of its electron was found, and a hydrogen-like model with a calculated band mass of 0.45 free-electron masses binds it by roughly 0.011 eV. No negative state was found to be stable in the gap (though the crossing (+1/−1) lies only 0.14 eV inside the conduction band).", "Counting from the valence-band top, the study from r²SCAN's energies, in the same gap, has (+1/0) shallow, about 0.011 eV from the conduction-band bottom by a hydrogen-like model.", "At a charge of +1, it has 5 P at 2.54 to 2.71 Å, where Mg had 6 P at 2.69 to 3.17 Å (of which 1 P is now 3.54 Å away), and lies 0.3 Å off the site.", "At a charge of −1 the extra electrons spread widely from each of the search's usual starting structures that settled in PBEsol, whose conduction band lies too low. So four distorted starting structures were relaxed again at a k-point where that band lies 0.29 eV higher. The lowest structure that kept those electrons localised gave no such state back at the usual k-point, with its atoms held. A DX centre isn't ruled out.", "The remaining notes are on the crystal's structure and ground state.", "At its size, the gap in r²SCAN is typically 20 to 40% too narrow, by our tests, and can be under half the real one."], "on_the_method": {"known_error": "This sort of defect wasn't checked systematically, but donors' levels deeper than 0.1 eV were 0.3 eV from measured ones on average, and anion vacancies' 0.5 eV."}}, "run_times": {"this_property": ["Our DFT code, r²SCAN single point (9 atoms, 48 k-points): 11 s on 4 vCPUs (AMD EPYC).", "Our DFT code, HSE06 single point with band energies (9 atoms, 80 k-points, bands at 5 k-points): 2.4 min on 16 vCPUs (AMD EPYC).", "Our DFT code, r²SCAN single point with band energies (9 atoms, 96 k-points, bands at 4 k-points): 13 s on 4 vCPUs (AMD EPYC).", "Our DFT code, r²SCAN DFPT Γ-point phonons, permittivity and Born charges with their ground state (9 atoms, 135 k-points, 450-point k-mesh for the density and further k-points of its own for the field's response): 72 s on 16 vCPUs (AMD EPYC).", "pydefect, finite-size charge corrections, 13 runs: 2 s each on 4 vCPUs (AMD EPYC), summing to 26 s.", "Its runs, timed or not, include those on the perfect crystal, and the semilocal search for the defect's structures."]}}